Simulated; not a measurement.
{"formula": "Ba4RuRe2O12", "space_group": "R-3m", "property": "relaxed structure and formation energy", "method": {"name": "r²SCAN", "program": "dft", "known_error": "On oxides and halides in our tests, it missed measured formation enthalpies by 0.07 eV per atom and volumes by 1% on average. Its competing phases and elements may have used any of our builds. Put on one zero, their energies agreed within 0.13 meV per atom in nine of ten, but about one magnetic run in fifty ended in another state."}, "notes": ["A learned potential took the relaxation's first steps, and DFT finished it. No distortion of lower symmetry was looked for, except any that an order of spins or orbitals brings, so the crystal may be unstable against one.", "The values with spin–orbit coupling rest on a further run, with no atom moved. All the others leave it out.", "The hull is built from a list of measured and predicted phases of these elements, in the same method. Most of those were relaxed by a learned potential and then loosely by DFT, which in a few left the potential's cell as it was.", "In our tests the cohesive energies of 22 transition metals missed by 0.4 eV per atom on average, and a compound carries its elements' errors in proportion.", "A label such as Ba1 counts that element's sites, in the structure's order.", "The formation energy is relative to bcc Ba, hcp Ru, hcp Re and O₂ molecules.", "Our list of phases has no other structure of this formula, so none was compared."], "caution": "Some of these results are doubtful; see the notes after them.", "values": {"formation_energy_eV_per_atom": -2.426, "energy_above_hull_meV_per_atom": 0, "cohesive_energy_eV_per_atom": 5.77, "band_gap_eV": 0.54, "gap_is_direct": true, "least_direct_gap_eV": 0.54, "density_g_per_cm3": 7.77, "volume_Å3_per_atom": 13.66, "magnetic_order": "none", "formation_energy_with_spin_orbit_eV_per_atom": -2.419, "band_gap_with_spin_orbit_eV": 0.45, "least_direct_gap_with_spin_orbit_eV": 0.45, "dimensions_of_bonding": 3, "is_polar": false, "nearest_neighbours_Å": {"Re–O": 1.83, "Ru–O": 2.07, "Ba–O": 2.77}, "neighbours": {"Ba1": "12 O (3 at 2.85, 6 at 2.87 and 3 at 3.02 Å) [BaO₁₂ anticuboctahedron]", "Ba2": "12 O (3 at 2.77, 6 at 2.84 and 3 at 2.85 Å) [BaO₁₂ cuboctahedron]", "Ru": "6 O at 2.07 Å [RuO₆ octahedron]", "Re": "6 O (3 at 1.83 and 3 at 1.96 Å) [ReO₆ octahedron]", "O1": "1 Re at 1.83 Å and 4 Ba (1 at 2.77, 1 at 2.85 and 2 at 2.87 Å)", "O2": "1 Re at 1.96 Å, 1 Ru at 2.07 Å (Re–O–Ru 179°) and 4 Ba (2 at 2.84, 1 at 2.85 and 1 at 3.02 Å)"}, "shortest_distances_of_other_pairs_Å": {"Ba–Re": 3.48, "Ba–Ru": 3.49, "Ba–Ba": 3.8}, "lowest_mixture_of_other_formulas": [{"formula": "Ba4Ru3ReO12", "space_group": "R-3m", "share_of_atoms": 0.351, "formation_energy_eV_per_atom": -2.17, "structure_is_by_analogy": true}, {"formula": "Ba3Re2O9", "space_group": "R-3m", "share_of_atoms": 0.281, "formation_energy_eV_per_atom": -2.509, "structure_is_from": "the Materials Project"}, {"formula": "Ba11Re4O24", "space_group": "I4_1/a", "share_of_atoms": 0.244, "formation_energy_eV_per_atom": -2.668, "structure_is_by_analogy": true}, {"formula": "BaRe2O8", "space_group": "P31m", "share_of_atoms": 0.124, "formation_energy_eV_per_atom": -2.205, "structure_is_by_analogy": true}], "energy_above_that_mixture_meV_per_atom": -34}, "structure": {"cell": {"a": 5.688, "c": 27.781}, "sites": [["Ba", "6c", 0, 0, 0.1322], ["Ba", "6c", 0, 0, 0.2906], ["Ru", "3a", 0, 0, 0], ["Re", "6c", 0, 0, 0.4175], ["O", "18h", 0.1563, 0.8437, 0.4533], ["O", "18h", 0.1606, 0.8394, 0.6242]], "relaxed_in": "r²SCAN", "before_relaxation": {"source": "a guess, made by putting other elements into another crystal's structure, and relaxing or resizing it with learned potentials", "space_group": "R-3m", "cell": {"a": 5.678, "c": 27.826}, "sites": [["Ba", "6c", 0, 0, 0.1327], ["Ba", "6c", 0, 0, 0.2904], ["Ru", "3a", 0, 0, 0], ["Re", "6c", 0, 0, 0.4175], ["O", "18h", 0.157, 0.843, 0.4532], ["O", "18h", 0.1608, 0.8392, 0.6247]]}}, "notes_on_the_results": {"notes": ["With a gap as narrow as this crystal's, r²SCAN can put the wrong valley lowest, as it does in Ge.", "Through its 12 O, Ba1 shares faces with 7 Ba, 1 Ru and 3 Re, and corners with 9 Ba and 3 Re. Through its 12 O, Ba2 shares faces with 7 Ba, 3 Ru and 4 Re, and corners with 9 Ba. Through its 6 O, Ru shares faces with 8 Ba, and corners with 6 Re. Through its 6 O, Re shares faces with 7 Ba, and corners with 3 Ba and 3 Ru.", "The relaxed crystal is itself among the listed phases, one built by analogy with a form of Ba₄CoRe₂O₁₂.", "No moments survive from a start with parallel spins.", "The band gap is direct, at the zone-boundary point k = (0, 0.5, 1). Here k is in the reciprocal axes of the conventional cell.", "At its size, the gap in r²SCAN is typically 20 to 40% too narrow, by our tests, and can be under half the real one."]}, "run_times": {"relaxation_and_ground_state": ["The learned potential PET-MAD, first guess at the structure, which DFT may not use (19 atoms): 10 s on 4 vCPUs (AMD EPYC).", "r²SCAN single point, 4 runs (19 atoms): from 14 s (49 k-points) to 35 s (196 k-points) on 4 vCPUs (Intel Xeon), summing to 95 s.", "r²SCAN relaxation (19 atoms, 108 k-points, 6 steps): 21 s on 16 vCPUs (Intel Xeon).", "r²SCAN single point with band energies (19 atoms, 108 k-points, bands at 70 k-points): 15 s on 16 vCPUs (Intel Xeon).", "r²SCAN single point with band energies (19 atoms, 108 k-points, bands at 6 k-points): 19 s on 4 vCPUs (Intel Xeon).", "r²SCAN+SOC single point with band energies (19 atoms, 49 k-points, bands at 8 k-points): 19 s on 16 vCPUs (Intel Xeon).", "Together these used 23 vCPU-minutes."]}}